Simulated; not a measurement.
{"formula": "CuAuF5", "space_group": "P-1", "property": "relaxed structure and formation energy", "method": {"name": "r²SCAN", "program": "our DFT code", "known_error": "On oxides and halides in our tests, it missed measured formation enthalpies by 0.07 eV per atom and volumes by 1% on average. Its competing phases and elements may have used any of our builds. Put on one zero, their energies agreed within 0.13 meV per atom in nine of ten, but about one magnetic run in fifty ended in another state."}, "notes": ["A learned potential took the relaxation's first steps, and DFT finished it. No distortion of lower symmetry was looked for, except any that an order of spins or orbitals brings, so the crystal may be unstable against one.", "The values with spin–orbit coupling rest on a further run, with no atom moved and the spins started along c. All the others leave it out. In our tests on six compounds, our DFT code and VASP differed by 0.01 eV per atom on average in the coupling's effect on the formation energy.", "The hull is built from a list of measured and predicted phases of these elements, in the same method. Most of those were relaxed by a learned potential and then loosely by DFT, which in a few left the potential's cell as it was.", "In our tests the cohesive energies of 22 transition metals missed by 0.4 eV per atom on average, and a compound carries its elements' errors in proportion.", "A label such as F1 counts that element's sites, in the structure's order.", "The formation energy is relative to fcc Cu, fcc Au and F₂ molecules.", "Our list of phases has no other structure of this formula, so none was compared.", "Its gap is called direct or indirect in the zone of the magnetic cell, which is twice as large as the crystal's primitive cell and folds its bands.", "r²SCAN can choose the wrong magnetic order, or give one to a crystal that really has none."], "caution": "Some of these results are doubtful; see the notes after them.", "values": {"formation_energy_eV_per_atom": -1.47, "energy_above_hull_meV_per_atom": 0, "cohesive_energy_eV_per_atom": 3.14, "band_gap_eV": 0.79, "gap_is_direct": false, "least_direct_gap_eV": 0.85, "density_g_per_cm3": 6.16, "volume_Å3_per_atom": 13.68, "magnetic_order": "antiferromagnetic", "kind_of_order_is_decided_in_this_method": true, "net_moment_μB_per_formula_unit": 0.0, "formation_energy_with_spin_orbit_eV_per_atom": -1.486, "band_gap_with_spin_orbit_eV": 0.82, "dimensions_of_bonding": 3, "is_polar": false, "nearest_neighbours_Å": {"Cu–F": 1.86, "Au–F": 1.94}, "neighbours": {"Cu": "6 F (2 at 1.86, 2 at 2.03 and 2 at 2.11 Å) [CuF₆ octahedron, uneven bonds]", "Au": "4 F (2 at 1.94 and 2 at 1.95 Å) [AuF₄ square]", "F1": "2 Cu at 1.86 Å (180° apart)", "F2": "1 Au at 1.94 Å and 1 Cu at 2.03 Å (Au–F–Cu 138°)", "F3": "1 Au at 1.95 Å and 1 Cu at 2.11 Å (Au–F–Cu 133°)"}, "shortest_distances_of_other_pairs_Å": {"Cu–Au": 3.71, "Cu–Cu": 3.72, "Au–Au": 3.72}, "lowest_mixture_of_other_formulas": [{"formula": "CuAu2F8", "space_group": "P2_1/c", "share_of_atoms": 0.786, "formation_energy_eV_per_atom": -1.369, "structure_is_by_analogy": true}, {"formula": "CuF2", "space_group": "P2_1/c", "share_of_atoms": 0.214, "formation_energy_eV_per_atom": -1.833, "structure_is_from": "the Materials Project"}], "energy_above_that_mixture_meV_per_atom": -2}, "measured": ["Measured at an unlisted temperature: a = 3.707 Å, b = 4.979 Å, c = 5.536 Å, α = 89.63°, β = 81.23° and γ = 72.40° (Angewandte Chemie (German Edition) 99, 685, 1987; COD 1510115). The relaxed volume is 0.4% smaller. In the measured cell, the relaxed fractional coordinates put every atom within 0.13 Å of its measured place.", "Measured: volume 13.74 Å³/atom (diffraction)."], "structure": {"cell": {"a": 3.718, "b": 4.991, "c": 5.494, "alpha": 89.95, "beta": 83.06, "gamma": 71.27}, "sites": [["Cu", "1a", 0, 0, 0], ["Au", "1g", 0, 0.5, 0.5], ["F", "1d", 0.5, 0, 0], ["F", "2i", 0.1414, 0.6356, 0.1831], ["F", "2i", 0.1768, 0.7737, 0.6598]], "relaxed_in": "r²SCAN", "before_relaxation": {"source": "a measured one from the Crystallography Open Database", "space_group": "P-1", "cell": {"a": 3.707, "b": 4.979, "c": 5.536, "alpha": 89.63, "beta": 81.23, "gamma": 72.4}, "sites": [["Cu", "1a", 0, 0, 0], ["Au", "1g", 0, 0.5, 0.5], ["F", "1d", 0.5, 0, 0], ["F", "2i", 0.1129, 0.6416, 0.186], ["F", "2i", 0.1969, 0.7717, 0.6389]]}}, "notes_on_the_results": {"notes": ["Through its 6 F, Cu shares corners with 2 Cu (Cu–F–Cu 180°) and 4 Au. Through its 4 F, Au shares corners with 4 Cu.", "The relaxed crystal is itself among the listed phases, one from the Materials Project, and the Materials Project or the COD lists a sample in its space group.", "Without a U, the gap in r²SCAN of a compound with moments on an open d shell can be several times too narrow."]}, "run_times": {"relaxation_and_ground_state": ["Our DFT code, r²SCAN single point, 7 runs (7 atoms): from 9 s (96 k-points, spin-polarised) to 17 s (240 k-points, spin-polarised, light settings) on 4 vCPUs (AMD EPYC), summing to 94 s.", "Our DFT code, r²SCAN single point, 13 runs (spin-polarised): from 7 s (14 atoms, 96 k-points, light settings) to 19 s (28 atoms, 60 k-points, light settings) on 16 vCPUs, summing to 2.4 min.", "Our DFT code, r²SCAN relaxation, 2 runs (spin-polarised): 17 s (14 atoms, 96 k-points, 7 steps) and 18 s (7 atoms, 192 k-points, 8 steps) on 16 vCPUs (AMD EPYC).", "Our DFT code, r²SCAN single point with band energies, 3 runs (14 atoms, spin-polarised): from 12 s (80 k-points, bands at 15 k-points) to 36 s (210 k-points, bands at 371 k-points) on 16 vCPUs (AMD EPYC), summing to 74 s.", "Our DFT code, r²SCAN+SOC single point with band energies (14 atoms, 80 k-points, bands at 15 k-points): 2.1 min on 16 vCPUs (AMD EPYC).", "Together these used 1.8 vCPU-hours."]}}